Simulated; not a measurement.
{"formula": "Ta3O7F", "space_group": "Cmmm", "property": "Seebeck coefficient against doping and temperature", "of": {"carriers": "holes"}, "method": {"name": "Boltzmann equation at a constant relaxation time, on HSE06's bands with spin–orbit coupling, as our own script fitted them to its levels and r²SCAN's", "program": "The DFT code and BoltzTraP2 26.3.1", "known_error": "In our only tests with gaps over 1 eV in r²SCAN, on three oxides and TiCoSb, whose gaps reach 2.2 eV, it fell short of all 14 measured coefficients, typically by a third."}, "notes": ["BoltzTraP2 interpolated the bands from 452 k-points that symmetry leaves distinct, and misses further points near the edges by about 1 meV.", "Each mass is that of one parabolic band with as many holes and the same conductivity or Seebeck coefficient.", "The values without an axis are for grains of all orientations side by side.", "While one sign of carrier conducts, the coefficient depends on how the relaxation time changes with energy, and not on its length. The second set of values has scattering in proportion to the density of states, which in doped crystals missed measurements by more, nearly always falling short, and sometimes had the wrong sign.", "Doping only moves the Fermi level in the static crystal's bands, which is crude at 10²¹ per cm³. Phonon drag and polarons are left out, and whether the crystal can be so doped or so heated isn't calculated.", "The remaining notes are on the crystal's structure and ground state.", "The gap in r²SCAN is typically 20 to 30% too narrow, by our tests."], "caution": "Some of these results are doubtful; see the notes after them.", "values": {"net_doping_per_cm3": [1e+18, 1e+19, 1e+20, 1e+21], "seebeck_coefficient_microvolt_per_K": {"300 K": [680, 482, 288, 109], "600 K": [754, 556, 358, 165], "900 K": [798, 600, 402, 207]}, "seebeck_coefficient_with_scattering_by_density_of_states_microvolt_per_K": {"300 K": [590, 393, 213, 90], "600 K": [716, 518, 324, 150], "900 K": [772, 573, 376, 188]}, "seebeck_coefficient_by_axis_microvolt_per_K": {"a": {"300 K": [667, 469, 276, 93], "600 K": [730, 532, 334, 137], "900 K": [775, 577, 379, 186]}, "b": {"300 K": [665, 467, 272, 83], "600 K": [732, 534, 336, 145], "900 K": [790, 592, 394, 207]}, "c": {"300 K": [692, 494, 300, 123], "600 K": [771, 573, 375, 181], "900 K": [809, 611, 412, 215]}}, "conductivity_over_relaxation_time_1e18_per_ohm_m_s": {"300 K": [0.013, 0.13, 1.3, 12], "600 K": [0.012, 0.12, 1.2, 11], "900 K": [0.011, 0.11, 1.1, 10]}, "conductivity_over_relaxation_time_by_axis_1e18_per_ohm_m_s": {"a": {"300 K": [0.014, 0.14, 1.4, 11], "600 K": [0.01, 0.1, 1.0, 8.8], "900 K": [0.0085, 0.085, 0.84, 7.6]}, "b": {"300 K": [0.0055, 0.055, 0.54, 4.4], "600 K": [0.004, 0.04, 0.4, 3.4], "900 K": [0.0034, 0.034, 0.34, 3.1]}, "c": {"300 K": [0.021, 0.21, 2.1, 20], "600 K": [0.02, 0.2, 2.0, 20], "900 K": [0.02, 0.2, 2.0, 20]}}, "fermi_level_below_the_valence_band_top_eV": {"300 K": [-0.13, -0.07, -0.01, 0.08], "600 K": [-0.33, -0.21, -0.09, 0.06], "900 K": [-0.54, -0.36, -0.18, 0.02]}, "conductivity_mass_in_electron_masses": {"300 K": [2.1, 2.1, 2.1, 2.3], "600 K": [2.4, 2.4, 2.4, 2.6], "900 K": [2.6, 2.6, 2.7, 2.8]}, "seebeck_mass_in_electron_masses": {"300 K": [4.2, 4.2, 4.3, 4.0], "600 K": [3.8, 3.8, 3.8, 3.5], "900 K": [3.5, 3.5, 3.5, 3.4]}, "highest_power_factor_over_relaxation_time_1e10_W_per_m_K2_s": {"300 K": 16, "600 K": 30, "900 K": 44}, "doping_at_that_power_factor_per_cm3": {"300 K": 5e+20, "600 K": 9e+20, "900 K": 1e+21}, "seebeck_coefficient_at_that_power_factor_microvolt_per_K": {"300 K": 161, "600 K": 175, "900 K": 207}, "gap_of_these_bands_eV": 3.76}, "structure": {"cell": {"a": 6.443, "b": 10.71, "c": 3.843}, "sites": [["Ta", "2a", 0, 0, 0], ["Ta", "4i", 0, 0.302, 0], ["O", "2d", 0, 0, 0.5], ["O", "4j", 0, 0.3147, 0.5], ["O", "8p", 0.1913, 0.1463, 0], ["F", "2b", 0.5, 0, 0]], "relaxed_in": "r²SCAN", "starting_structure": "a calculated one from the Materials Project"}, "ground_state": {"method": "r²SCAN", "program": "dft", "energy_above_hull_meV_per_atom": 0, "magnetic_order": "none"}, "notes_on_the_results": {"notes": ["The bands are r²SCAN's, corrected by a fit to HSE06's own levels at 43 k-points. Near the edges the fit misses a point that is left out of it by about 3 meV, on average.", "The bands have a gap of 3.76 eV, against a gap of 2.78 eV in r²SCAN with spin–orbit coupling.", "Within 0.3 eV of their top, the valence bands have maxima at the zone-boundary point k = (0, 1, 0.5) (one valley), at a point near k = (0.33, 0, 0.5) (2 valleys, 0.03 eV lower), at a point near k = (0, 0.28, 0.5) (2 valleys, 0.21 eV lower) and at a point near k = (0.32, 0.99, 0.5) (2 valleys, 0.27 eV lower). Here k is in the reciprocal axes of the conventional cell. Valleys with a barrier of under 15 meV between them count as one.", "The highest power factor is sought among the dopings of 10¹⁷ to 10²¹ per cm³ that give the coefficient the carriers' own sign, and leave the Fermi level within 0.5 eV of the gap. At 900 K it is still rising at one of those limits.", "The remaining notes are on the crystal's structure and ground state.", "Learned potentials relaxed some other structures of this formula and put them higher, and DFT didn't calculate them, so one may still be lower."]}, "run_times": {"this_property": ["r²SCAN+SOC single point with band energies, 7 runs (11 atoms, 72 k-points): from 7 s (bands at 12 k-points) to 22 s (bands at 116 k-points) on 16 vCPUs (AMD EPYC), summing to 1.7 min.", "r²SCAN+SOC single point with band energies (11 atoms, 72 k-points, bands at 4 k-points): 22 s on 4 vCPUs (Intel Xeon).", "Gaussian-process model of a hybrid's correction to the bands, 3 runs: 2 s each on 4 vCPUs (Intel Xeon), summing to 6 s.", "HSE06+SOC single point with band energies, 2 runs (11 atoms, 45 k-points, light settings): 44 s (bands at 18 k-points) and 44 s (bands at 13 k-points) on 16 vCPUs (AMD EPYC).", "BoltzTraP2, band interpolation and Boltzmann transport (11 atoms, 10 bands, 452 irreducible k-points): 7 s on 4 vCPUs (Intel Xeon).", "BoltzTraP2, band interpolation and search for valleys (11 atoms, 10 bands, 452 irreducible k-points): 4 s on 4 vCPUs (Intel Xeon).", "Together these used 53 vCPU-minutes."]}}